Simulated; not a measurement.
{"formula": "Li2GeF6", "space_group": "P4_2/mnm", "property": "point defect", "of": {"defect": "interstitial F"}, "method": {"name": "HSE06 supercell at one k-point, with the atoms held where r²SCAN left them after a search in PBEsol, and corrected for its size", "program": "VASP 6.6.1, with our DFT code for the band gap and the permittivities, and pydefect 0.10.1 for the correction"}, "notes": ["Charges from +1 to −1 were calculated, in a supercell of 90 atoms whose images lie 9.9 Å apart. There, at one mean-value k-point, away from Γ, VASP relaxed nine defect structures with PBEsol, and then, with r²SCAN, the best at each charge that the defect held. A relaxation stops, often at its first step in the second functional, once it is predicted to gain under 4 meV more in the first or 8 meV in the second, and that gain is counted. One that runs out of steps may have up to 50 meV left. The size correction (after Kumagai and Oba) uses a static permittivity of 5.6 to 6.3 by axis.", "Each charge's spin was chosen at a k-point that splits degenerate levels, and in PBEsol unless another came close there, so a higher one may be the true one. Only its likeliest places were calculated, so a lower one may have been missed. Only the nearest neighbours are listed, so longer bonds may be left out.", "The remaining notes are on the crystal's structure and ground state.", "The gap of a halide in r²SCAN is typically 25 to 35% too narrow, by our tests."], "caution": "Some of these results are doubtful; see the notes after them.", "structure": {"cell": {"a": 4.558, "c": 8.756}, "sites": [["Li", "4e", 0, 0, 0.3384], ["Ge", "2a", 0, 0, 0], ["F", "4f", 0.2805, 0.2805, 0], ["F", "8j", 0.3096, 0.3096, 0.3493]], "relaxed_in": "r²SCAN", "starting_structure": "a calculated one from the Materials Project"}, "values": {"host_band_gap_eV": 8.81, "stable_charges": [1, 0, -1], "transition_levels": [{"charges": "+1/0", "above_valence_band_eV": 1.07, "below_conduction_band_eV": 7.74}, {"charges": "0/-1", "above_valence_band_eV": 3.28, "below_conduction_band_eV": 5.54}]}, "ground_state": {"method": "r²SCAN", "program": "our DFT code", "energy_above_hull_meV_per_atom": 0, "magnetic_order": "none"}, "notes_on_the_results": {"notes": ["VASP then ran HSE06 on three of the defect's structures and on the perfect cell, with the atoms held. Those are the states that were stable in r²SCAN or might become so, and the hybrid hasn't tested any other charge. The valence-band top is the perfect cell's highest level, moved by r²SCAN's step from its k-point to the true top, and the gap of 8.8 eV is HSE06's by our DFT code.", "As the Fermi level rises through the gap, the defect's charge goes from +1 to 0, then −1. (+1/0) lies 1.07 eV above the valence-band top and 7.74 eV below the conduction-band bottom. (0/−1) lies 3.28 eV above the valence-band top and 5.54 eV below the conduction-band bottom.", "Counting from the valence-band top, the study from r²SCAN's energies, in the same gap, has (+1/0) at 1.35 eV; (0/−1) at 3.37 eV.", "At a charge of −1, it has 4 Li at 1.93 Å. At a charge of 0, with one unpaired electron and 67% of the atoms' spin on one F, it has 2 F at 1.87 to 2.24 Å and 2 Li at 1.95 to 2.04 Å. At a charge of +1, it has 2 F at 1.66 to 1.72 Å and 1 Li at 1.96 Å.", "At a charge of +1, HSE06 leaves a force of 1.2 eV/Å, net of any in the perfect cell, on an atom, so that state might gain up to some tenths of an eV by relaxing.", "In the study in r²SCAN, the last hole at a charge of +1 is bound hardly more deeply, if at all, than one that traps itself in the perfect crystal, which gains 1.67 eV with its self-interaction avoided. So it may belong or pass to the host, and that charge may not be stable. HSE06 often makes so wide a gap too narrow, by a few tenths of an eV or, in the widest, by over 2 eV, so levels may lie further from one edge or both than is given, and one just inside the true gap may be missed."], "on_the_method": {"known_error": "This sort of defect wasn't checked systematically, but donors' levels deeper than 0.1 eV were 0.3 eV from measured ones on average, and anion vacancies' 0.5 eV."}}, "run_times": {"this_property": ["Our DFT code, r²SCAN single point (18 atoms, 75 k-points): 6 s on 4 vCPUs (AMD EPYC).", "Our DFT code, HSE06 single point with band energies (18 atoms, 32 k-points, bands at 1 k-point): 19 s on 16 vCPUs (Intel Xeon).", "Our DFT code, r²SCAN single point with band energies (18 atoms, 128 k-points, bands at 4 k-points): 16 s on 4 vCPUs (Intel Xeon).", "Our DFT code, r²SCAN DFPT Γ-point phonons, permittivity and Born charges with their ground state (18 atoms, 75 k-points, further k-points of its own for the field's response): 36 s on 16 vCPUs (AMD EPYC).", "pydefect, finite-size charge corrections, 11 runs: 2 to 4 s each on 4 vCPUs, summing to 24 s.", "Its runs, timed or not, include those on the perfect crystal, and the semilocal search for the defect's structures."]}}